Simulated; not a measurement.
{"formula": "MgScTiS4", "space_group": "Imma", "property": "relaxed structure and formation energy", "method": {"name": "r²SCAN", "program": "dft", "known_error": "On compounds other than oxides and halides in our tests, it missed measured formation enthalpies by 0.06 eV per atom and volumes by 1.6% on average. Its competing phases and elements may have used one too. Put on one zero, their energies agreed within 0.13 meV per atom in nine of ten, but about one magnetic run in fifty ended in another state."}, "notes": ["A learned potential took the relaxation's first steps, and DFT finished it. No distortion of lower symmetry was looked for, except any that an order of spins or orbitals brings, so the crystal may be unstable against one.", "The hull is built from a list of measured and predicted phases of these elements, in the same method. Most of those were relaxed by a learned potential and then loosely by DFT, which in a few left the potential's cell as it was.", "In our tests the cohesive energies of 22 transition metals missed by 0.4 eV per atom on average, and a compound carries its elements' errors in proportion.", "A label such as S1 counts that element's sites, in the structure's order.", "Our list of phases has no other structure of this formula, so none was compared.", "The relaxed crystal is itself among the listed phases, one from the Materials Project.", "Without a U, r²SCAN can turn an insulating sulfide or selenide with moments into a metal, as r²SCAN did GaV₄S₈ in our tests, though most such metals had no gap in HSE06 either.", "r²SCAN can give a metal moments that are too large, or that the real one lacks, and can choose the wrong order."], "caution": "Some of these results are doubtful; see the notes after them.", "structure": {"cell": {"a": 7.374, "b": 7.488, "c": 10.54}, "sites": [["Mg", "4e", 0, 0.25, 0.6259], ["Sc", "4a", 0, 0, 0], ["Ti", "4c", 0.25, 0.25, 0.25], ["S", "8h", 0, 0.0209, 0.2451], ["S", "8i", 0.2382, 0.25, 0.0127]], "relaxed_in": "r²SCAN", "before_relaxation": {"source": "a calculated one from the Materials Project", "space_group": "Imma", "cell": {"a": 7.35, "b": 7.527, "c": 10.539}, "sites": [["Mg", "4e", 0, 0.25, 0.6263], ["Sc", "4a", 0, 0, 0], ["Ti", "4c", 0.25, 0.25, 0.25], ["S", "8h", 0, 0.0221, 0.246], ["S", "8i", 0.238, 0.25, 0.0139]]}}, "values": {"formation_energy_eV_per_atom": -1.813, "energy_above_hull_meV_per_atom": 44, "cohesive_energy_eV_per_atom": 4.99, "band_gap_eV": 0.0, "states_at_fermi_level_per_eV_per_atom": 0.24, "unenhanced_sommerfeld_coefficient_mJ_per_K2_per_mol_of_atoms": 0.58, "density_g_per_cm3": 2.8, "volume_Å3_per_atom": 20.79, "magnetic_order": "ferromagnetic", "kind_of_order_is_decided_in_this_method": false, "net_moment_μB_per_formula_unit": 1.0, "dimensions_of_bonding": 3, "is_polar": false, "nearest_neighbours_Å": {"Mg–S": 2.42, "Ti–S": 2.5, "Sc–S": 2.57}, "neighbours": {"Mg": "4 S (2 at 2.42 and 2 at 2.44 Å) [MgS₄ tetrahedron, angles 106 to 112°]", "Sc": "6 S (4 at 2.57 and 2 at 2.59 Å) [ScS₆ octahedron, angles 84 to 96°]", "Ti": "6 S (2 at 2.50 and 4 at 2.52 Å) [TiS₆ octahedron, angles 86 to 94°]", "S1": "1 Mg at 2.44 Å, 2 Ti at 2.52 Å and 1 Sc at 2.59 Å", "S2": "1 Mg at 2.42 Å, 1 Ti at 2.50 Å and 2 Sc at 2.57 Å"}, "shortest_distances_of_other_pairs_Å": {"Ti–Ti": 3.69, "Sc–Ti": 3.72, "Sc–Sc": 3.74}, "lowest_mixture_of_other_formulas": [{"formula": "MgSc2S4", "space_group": "Fd-3m", "share_of_atoms": 0.5, "formation_energy_eV_per_atom": -2.062, "structure_is_from": "the Materials Project"}, {"formula": "Ti2S3", "space_group": "Cc", "share_of_atoms": 0.357, "formation_energy_eV_per_atom": -1.641, "structure_is_by_analogy": true}, {"formula": "MgS", "space_group": "Fm-3m", "share_of_atoms": 0.143, "formation_energy_eV_per_atom": -1.677, "structure_is_from": "the Materials Project"}], "energy_above_that_mixture_meV_per_atom": 44}, "notes_on_the_results": {"notes": ["The states at the Fermi level are averaged over about 0.1 eV. Its bands overlap so little that this average may be what gives it most of them, so they and the Sommerfeld coefficient are only rough.", "Through its 4 S, Mg shares corners with 6 Sc and 6 Ti. Through its 6 S, Sc shares edges with 2 Sc and 4 Ti, and corners with 6 Mg. Through its 6 S, Ti shares edges with 4 Sc and 2 Ti, and corners with 6 Mg.", "The formation energy is relative to hcp Mg, hcp Sc (ferromagnetic in r²SCAN, unlike the real metal; the moments lower that metal by about 40 meV per Sc atom), ω-Ti (lower in r²SCAN than its usual form) and orthorhombic S₈.", "The magnetic order is undecided, since the lowest states are too close to rank with confidence.", "It has no gap, as the valence and conduction bands overlap, by at least 0.20 eV."]}, "run_times": {"relaxation_and_ground_state": ["The learned potential PET-MAD, first guess at the structure, which DFT may not use (14 atoms): 15 s on 4 vCPUs (Intel Xeon).", "r²SCAN single point, 2 runs (14 atoms): 18 s (192 k-points, light settings) and 23 s (45 k-points, spin-polarised) on 4 vCPUs (AMD EPYC).", "r²SCAN single point, 15 runs (spin-polarised): from 11 s (14 atoms, 192 k-points, light settings) to 2.0 min (56 atoms, 96 k-points) on 16 vCPUs (AMD EPYC), summing to 10 min.", "r²SCAN relaxation, 3 runs (spin-polarised): from 28 s (14 atoms, 5×5×5 k-mesh, 5 steps) to 4.7 min (56 atoms, 96 k-points, 5 steps) on 16 vCPUs (AMD EPYC), summing to 7.2 min.", "r²SCAN single point with band energies, 2 runs (14 atoms, 384 k-points, spin-polarised): 22 s (bands at 16 k-points) and 38 s (bands at 153 k-points) on 16 vCPUs (AMD EPYC).", "Together these used 5.0 vCPU-hours."]}}